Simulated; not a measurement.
{"material": "amorphous Sb₄₂Te₅₈", "nominal_atomic_percent": {"Sb": 42.0, "Te": 58.0}, "how_its_cells_were_made": "A learned potential (a NEP) cooled 6 melts of about 100 atoms (starting temperature 1200 K) at 0.7 to 6.3 K/ps, under 0.3 GPa, and another, PET-MAD, annealed them. VASP, in r²SCAN+rVV10 without spin, then relaxed each glass's atoms and volume at 0 K. The melts were cooled under a load, which was chosen to bring six trial glasses near their measured densities. So fast a quench leaves more disorder than a real glass has, and the composition may really crystallise or unmix.", "cell": "Number 6 of 6. One cell's values scatter about the glass's.", "atoms_in_the_cell": {"Sb": 42, "Te": 58}, "structure": {"method": "A learned potential's quench, last relaxed in r²SCAN+rVV10 by our DFT code.", "cubic_cell_side_angstrom": 15.241, "positions_angstrom": {"Sb": [[2.69, 9.47, 4.13], [1.63, 2.16, 10.46], [0.87, 14.51, 15.04], [13.97, 13.88, 2.76], [6.22, 12.06, 9.9], [12.49, 11.47, 2.07], [0.6, 7.17, 1.66], [5.49, 7.74, 7.74], [11.46, 1.5, 1.07], [8.81, 2.71, 8.16], [14.83, 9.2, 12.91], [13.58, 7.7, 8.83], [12.48, 14.9, 7.17], [2.59, 2.06, 2.58], [12.26, 4.64, 5.12], [4.86, 13.92, 1.36], [11.86, 12.06, 13.38], [9.98, 14.39, 10.7], [4.63, 5.66, 14.86], [9.83, 3.72, 12.42], [8.97, 8.19, 4.62], [7.67, 12.77, 13.98], [3.92, 10.87, 13.21], [6.15, 11.65, 5.85], [2.46, 10.09, 9.49], [9.16, 9.9, 1.19], [6.42, 1.11, 11.66], [6.24, 0.75, 4.94], [10.66, 6.37, 11.51], [3.4, 5.71, 10.05], [10.1, 5.32, 7.65], [8.42, 5.35, 14.41], [0.37, 4.92, 13.32], [13.16, 8.01, 15.07], [4.31, 9.55, 1.64], [9.2, 13.4, 3.53], [1.39, 14.85, 6.61], [13.87, 12.04, 9.87], [8.23, 3.37, 3.33], [2.89, 3.65, 6.35], [5.24, 6.86, 2.29], [13.1, 8.92, 5.26]], "Te": [[1.7, 14.55, 12.3], [9.08, 11.76, 11.74], [14.42, 6.43, 6.01], [10.96, 11.34, 4.53], [0.59, 7.04, 11.31], [8.11, 13.98, 6.11], [3.45, 3.61, 12.07], [13.61, 2.68, 6.94], [2.43, 12.44, 0.92], [14.8, 15.01, 8.85], [6.98, 14.91, 9.27], [6.5, 3.51, 0.12], [14.62, 2.54, 12.21], [7.13, 9.92, 14.47], [4.04, 14.38, 4.07], [11.25, 1.72, 9.22], [12.87, 5.46, 13.95], [0.43, 1.89, 5.12], [1.11, 4.48, 8.87], [14.41, 12.02, 14.76], [14.37, 13.06, 5.39], [3.67, 0.99, 0.18], [5.14, 13.45, 12.84], [2.0, 4.26, 0.88], [9.88, 2.22, 5.37], [3.78, 12.32, 8.29], [10.48, 12.95, 0.59], [0.11, 9.74, 2.83], [1.44, 11.82, 11.94], [14.13, 2.4, 0.98], [5.01, 9.4, 11.07], [11.52, 7.37, 3.47], [8.64, 6.9, 9.51], [8.17, 7.26, 2.0], [2.49, 6.66, 3.72], [2.49, 8.35, 15.02], [12.52, 5.2, 9.77], [3.72, 1.33, 7.68], [2.65, 7.86, 7.64], [12.63, 9.59, 11.05], [11.8, 0.26, 3.63], [10.64, 8.84, 14.18], [7.54, 3.66, 10.82], [8.04, 5.72, 5.6], [4.65, 3.43, 3.9], [5.69, 8.71, 5.11], [7.51, 0.63, 2.35], [7.77, 10.58, 7.94], [11.4, 12.53, 8.53], [7.0, 11.45, 3.05], [5.25, 4.8, 7.87], [11.26, 8.65, 7.46], [10.52, 4.05, 1.79], [8.73, 0.44, 13.11], [14.32, 4.34, 3.03], [6.52, 6.66, 12.78], [15.24, 10.61, 7.86], [12.4, 14.59, 12.29]]}}, "density": {"method": "The volume that VASP's r²SCAN+rVV10 gave after the learned potential's quench.", "known_error": "It was about 4% under the measured density in 32 chalcogenide glasses and films.", "g_per_cm3": 5.87}, "thermal_conductivity": {"method": "Calculated by the harmonic theory of Allen and Feldman, in r²SCAN+rVV10 without spin, by our plane-wave PAW DFT code. That relaxed the cell's atoms again at its volume, to 0.003 eV/Å, and found its force constants by perturbation theory, at 300 eV and Γ. They were interpolated to 4×4×4 wavevectors, with the long-ranged forces of the Born charges. A mode's diffusivity sums its couplings to the others by the heat flux, and we gave that sum's delta function a Gaussian's standard deviation of 0.26 meV, which is four spacings of the lower half of the modes. The modes have Bose–Einstein statistics, and the structure is frozen at every temperature. Anharmonicity, the long free paths of sound waves, any electrons' heat and a film's interfaces are left out.", "known_error": "It usually reads low, and it failed its check on changes. For about 35 chalcogenide glasses and films at room temperature, it gave a median of about 0.75 of the measured value, and 0.6 to 1.15 for eight in ten. Most bulk selenides read about 0.7, as did Ge₂Sb₂Te₅, the best-measured film, while one laboratory's films and two Te-rich glasses mostly read high. It followed the changes among bulk Ge–Ga–Se glasses, but among like tellurides it did worse than assuming none. Other temperatures are unchecked, and many such glasses soften or crystallise below 600 K.", "cautions": ["Some of these results are doubtful; see the notes after them."], "at_300_k_w_per_m_k": 0.169, "along_x_y_and_z_at_300_k_w_per_m_k": [0.18, 0.171, 0.156], "by_temperature_w_per_m_k": {"100 K": 0.157, "150 K": 0.164, "200 K": 0.167, "250 K": 0.168, "300 K": 0.169, "400 K": 0.169, "500 K": 0.17, "600 K": 0.17}, "notes_on_the_results": {"cautions": ["In this cell, some interpolated modes away from Γ are imaginary, and are left out.", "In this cell, halving or doubling the Gaussian changes the value at 100 K by 10%."]}}, "dielectric_response": {"method": "Perturbation theory in r²SCAN+rVV10 by our DFT code, on one shifted k-point, with the ions' part from the harmonic modes at Γ. One soft mode can dominate that part in a cell.", "known_error": "These weren't checked against measurements, and defect levels in a quenched cell's gap can inflate them. In 99 chalcogenide cells the electronic constant was a median 6% above that of a method in VASP, and the static one 9%. In this cell, the program warned that the k-points may be too few for this response.", "electronic_dielectric_constant": 21.5, "static_dielectric_constant": 60.4, "mean_born_charges_e": {"Sb": 3.18, "Te": -2.3}}, "notes_on_the_results": {"remarks": ["5 of the 6 melts showed Bragg peaks at first, and ended amorphous only when cooled again, faster."]}, "run_times": ["r²SCAN+rVV10 relaxation, perturbation theory with a field and Allen–Feldman sums in our DFT code (100 atoms): 3,126 s on 16 vCPUs (AMD EPYC)."]}